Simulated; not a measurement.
{"material": "amorphous C₄₆H₃₂Si₂₂ at 2.333 g/cm³", "nominal_atomic_percent": {"C": 46.0, "H": 32.0, "Si": 22.0}, "how_its_cells_were_made": "Learned potentials (NEPs) cooled 6 melts of about 130 atoms (starting temperature 3700 to 4000 K) at 8.1 to 8.8 K/ps, at the stated density. Of several coolings of each, the amorphous one of lowest energy was annealed by the learned potential PET-MAD. The amorphous ones were 6 from the NEP fitted to PBEsol. VASP, in r²SCAN+rVV10 without spin, then relaxed each glass's atoms at 0 K. Springs hindered gas molecules from forming while it was hot. The density is an input. So fast a quench leaves far more dangling bonds than a real film has, and the composition may really crystallise or unmix.", "cell": "Number 1 of 6. One cell's values scatter about the glass's.", "atoms_in_the_cell": {"C": 60, "H": 42, "Si": 29}, "structure": {"method": "A learned potential's quench, last relaxed in r²SCAN+rVV10 by our DFT code.", "cubic_cell_side_angstrom": 10.394, "positions_angstrom": {"C": [[2.3, 4.08, 5.82], [7.18, 2.06, 3.59], [2.02, 0.55, 5.42], [5.69, 7.06, 2.88], [5.3, 5.46, 6.71], [7.89, 4.38, 5.52], [8.87, 7.59, 2.0], [2.74, 9.36, 2.73], [9.88, 9.19, 4.85], [5.69, 10.24, 3.45], [8.32, 1.89, 0.63], [5.56, 2.29, 6.4], [5.44, 1.88, 1.44], [2.06, 0.48, 7.02], [7.57, 7.78, 8.07], [7.44, 7.39, 5.0], [10.15, 8.55, 7.66], [3.0, 4.87, 8.85], [0.17, 6.17, 8.61], [7.93, 5.03, 2.74], [9.34, 5.49, 7.92], [4.38, 2.11, 9.31], [1.91, 5.57, 6.1], [3.07, 6.31, 3.51], [1.77, 3.61, 4.5], [1.95, 7.0, 0.78], [6.99, 9.95, 2.65], [5.46, 4.8, 10.35], [8.24, 1.52, 6.16], [1.5, 2.76, 10.14], [4.88, 9.88, 7.17], [4.39, 7.41, 8.87], [7.43, 0.49, 5.79], [7.43, 2.2, 9.79], [0.02, 7.66, 8.9], [2.36, 2.0, 7.33], [9.74, 1.15, 7.87], [5.19, 10.2, 5.81], [3.84, 0.88, 10.12], [4.86, 7.89, 1.85], [9.73, 1.56, 6.36], [5.93, 1.06, 5.52], [0.08, 1.9, 3.66], [0.49, 6.05, 5.51], [4.84, 0.58, 0.8], [4.79, 6.87, 6.13], [5.16, 4.06, 3.93], [1.45, 3.14, 6.79], [1.45, 3.89, 0.81], [0.11, 2.93, 6.03], [0.61, 2.94, 4.59], [5.06, 9.43, 4.62], [4.31, 4.9, 1.06], [1.17, 10.01, 9.92], [7.93, 6.26, 7.85], [2.91, 7.77, 8.46], [5.89, 1.29, 4.05], [8.54, 8.83, 7.47], [6.93, 1.01, 8.95], [2.32, 8.36, 5.71]], "H": [[8.03, 1.66, 4.12], [7.31, 5.73, 8.59], [9.1, 4.64, 8.57], [0.24, 5.68, 9.59], [2.19, 5.68, 3.41], [8.03, 2.91, 9.22], [9.47, 2.09, 3.28], [6.92, 9.15, 1.93], [4.64, 7.75, 9.86], [9.6, 7.84, 9.61], [8.78, 2.82, 0.99], [8.99, 8.66, 1.88], [7.32, 3.67, 7.97], [1.97, 1.13, 1.75], [1.86, 9.88, 2.36], [1.15, 3.74, 7.66], [8.7, 7.15, 1.01], [7.46, 7.96, 9.16], [0.18, 9.94, 0.0], [3.32, 2.0, 3.19], [0.52, 6.01, 4.41], [0.42, 4.25, 0.93], [3.29, 2.11, 6.76], [4.04, 3.86, 1.29], [5.69, 0.12, 0.25], [0.74, 1.75, 2.81], [2.32, 3.71, 3.58], [9.82, 7.17, 2.35], [0.55, 2.73, 9.6], [9.14, 1.21, 0.4], [5.25, 7.66, 0.86], [9.75, 2.03, 8.5], [6.35, 5.36, 0.25], [8.88, 9.85, 9.76], [7.88, 9.79, 3.27], [7.66, 4.92, 1.68], [0.96, 6.8, 1.22], [9.0, 4.83, 2.84], [2.37, 1.53, 5.13], [1.75, 3.53, 1.79], [9.9, 8.86, 3.81], [3.79, 10.37, 9.48]], "Si": [[5.42, 1.25, 8.04], [8.19, 9.06, 5.64], [7.08, 3.89, 3.91], [8.33, 0.03, 8.49], [3.01, 7.59, 2.19], [4.74, 2.4, 3.12], [2.91, 9.58, 4.53], [0.62, 10.29, 8.11], [4.54, 3.9, 5.76], [7.26, 3.03, 6.66], [1.96, 6.05, 7.92], [7.12, 5.87, 6.23], [0.46, 7.98, 5.94], [5.75, 2.92, 10.3], [2.63, 5.28, 0.29], [9.64, 4.71, 6.17], [7.16, 1.32, 1.93], [1.62, 8.19, 9.77], [4.64, 5.49, 2.86], [3.09, 6.77, 5.36], [4.72, 5.52, 8.67], [2.85, 2.99, 8.86], [5.64, 7.66, 4.65], [4.49, 9.74, 2.11], [7.56, 6.85, 3.13], [3.03, 9.22, 7.22], [5.53, 8.09, 7.57], [2.04, 1.06, 0.28], [0.19, 0.53, 4.99]]}}, "density": {"method": "It's an input.", "g_per_cm3": 2.33}, "pressure": {"method": "The static pressure at that density, in r²SCAN+rVV10 by our DFT code.", "known_error": "It was within 1.5 GPa of VASP's in 19 films. It depends on the quench, and isn't a prediction of a deposited film's stress.", "gpa": 2.2}, "thermal_conductivity": {"method": "Calculated by the harmonic theory of Allen and Feldman, in r²SCAN+rVV10 without spin, by our plane-wave PAW DFT code. That relaxed the cell's atoms again at its volume, to 0.003 eV/Å, and found its force constants by perturbation theory, at 500 eV and the k-point (¼, ¼, ¼). They were interpolated to 4×4×4 wavevectors, with the long-ranged forces of the Born charges. A mode's diffusivity sums its couplings to the others by the heat flux, and we gave that sum's delta function a Gaussian's standard deviation of 1.9 meV, which is four spacings of the lower half of the modes. The modes have Bose–Einstein statistics, and the structure is frozen at every temperature. Anharmonicity, the long free paths of sound waves, any electrons' heat and a film's interfaces are left out.", "known_error": "It failed its check, and can read far too low. For 17 films of silicon nitride, silicon and carbon at room temperature, it gave a median 0.7 of the measured value, and 0.4 to 1.0 for eight in ten. It told them apart no better than one constant does. Hydrogenated silicon came out at a third of the measured value, and a bulk diamond-like carbon at under a tenth. Three carbon films read 0.8 to 1.5 at room temperature, and 0.4 to 0.9 at 100 K.", "cautions": ["Some of these results are doubtful; see the notes after them."], "at_300_k_w_per_m_k": 0.914, "along_x_y_and_z_at_300_k_w_per_m_k": [0.767, 1.24, 0.739], "by_temperature_w_per_m_k": {"100 K": 0.376, "150 K": 0.575, "200 K": 0.724, "250 K": 0.833, "300 K": 0.914, "400 K": 1.02, "500 K": 1.08, "600 K": 1.12}, "notes_on_the_results": {"cautions": ["In this cell, halving or doubling the Gaussian changes the value at 300 K by 10%.", "In this cell, halving or doubling the Gaussian changes the value at 100 K by 24%."]}}, "dielectric_response": {"method": "Perturbation theory in r²SCAN+rVV10 by our DFT code, on a shifted 2×2×2 mesh, with the ions' part from the harmonic modes at Γ. One soft mode can dominate that part in a cell.", "known_error": "These weren't checked against measurements, and defect levels in a quenched cell's gap can inflate them. In 16 cells the electronic constant was a median 7% above that of a method in VASP, and the static one 11%.", "electronic_dielectric_constant": 5.42, "static_dielectric_constant": 7.08, "mean_born_charges_e": {"C": -1.12, "H": -0.05, "Si": 2.39}}, "run_times": ["r²SCAN+rVV10 relaxation, perturbation theory with a field and Allen–Feldman sums in our DFT code (131 atoms): 723 s on 16 vCPUs (AMD EPYC)."]}